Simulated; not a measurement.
{"material": "ScNiGa₂ on Si(110)", "family": "metallic compounds on silicon and germanium", "design": {"semiconductor": "Si", "face": "(110)", "contact": "ScNiGa2"}, "name": "ScNiGa₂ on Si(110)", "semiconductor": "Si", "semiconductor_face": "(110)", "contact": "ScNiGa2", "contact_structure": "relaxed from COD 1522446", "contact_space_group": "Cmcm", "spin": "none, so any magnetic order is left out", "terminating_element": null, "segregated_element": null, "method": "Periodic cells of alternating semiconductor and contact, each with two interfaces and its own orientation of the contact, which takes the strain. The learned potential PET-MAD chose each cell's endings and arrangement. Our DFT code then relaxed all but the semiconductor's middle in r²SCAN (PAW, 480 eV). A barrier joins r²SCAN's Fermi level to the bulk's HSE06 band edges through the electrostatic potential in that middle, with spin–orbit coupling in the valence edge. It and the interface energy are means of the cell's two interfaces. The interface energy is against the bulk semiconductor and the strained contact, whose strain energy is the learned potential's, at the chemical potentials given, and against the pure element for any added atoms. A relaxation has settled once its forces are under 0.12 eV/Å and the next step promises under 0.03 eV, or once they are under 0.35 eV/Å and two steps have gained under 0.03 eV.", "check_against_measurements": {"summary": "This method failed its comparison with measurements on such contacts. Against published barriers of 12 compound contacts on Si and Ge, half of them sputtered nitrides and most with one reading, it was 0.30 eV off (root mean square). The difference between two contacts was 0.36 eV off, which is worse than the 0.26 eV of predicting none, and had the right sign in only 7 of 18 pairs that differ by 0.2 eV or more. Three of the nitrides, including the worst miss, had an amorphous layer at the interface, which the calculation lacks, but it fails without them too. SiGe and interface energies are unchecked. So these values are this method's, and aren't known to be a real contact's.", "properties": {}}, "notes": ["with one cell, the barrier is that of the arrangement found, and another search could give a different one", "every interface is clean and at 0 K; the search lets the outer 3 to 4 Å of each crystal mix, which for a reactive metal can take up most or all of the contact, as that may be only 11 Å thick", "the search is short and can miss the lowest arrangement, and the barriers have no image lowering or band bending", "the k-mesh is shifted to leave out the zone's centre, so states at a band's very edge aren't sampled; a negative barrier means that the Fermi level lies in the band, and its size is rough", "VASP supplied the band edges' small steps from the k-mesh to the true extrema, and the spin–orbit shift"], "electron_barrier_eV": 0.3, "hole_barrier_eV": 0.82, "hse06_band_gap_eV": 1.12, "interface_energy_J_per_m2": 0.62, "values_are": "means over the cells", "cells_without_a_result": 0, "barrier_standard_error_eV": 0.14, "barrier_standard_error_is": "from the 0.14 eV by which such a contact's cells usually scatter", "chemical_potentials_against_the_elements_eV": {"Si": 0.0, "Sc": -0.93, "Ni": -0.93, "Ga": -0.46}, "cells": [{"contact_face": "(110)", "contact_strains_percent": [5.4, -0.0], "area_angstrom2": 104.6, "formula": "Ga36Ni21Sc26Si123", "electron_barrier_eV": 0.3, "hole_barrier_eV": 0.82, "interface_energy_J_per_m2": 0.62, "rough_electron_barriers_at_the_semiconductors_upper_and_lower_faces_from_the_field_in_its_middle_eV": [0.18, 0.42], "depth_of_the_deepest_atom_whose_bonding_differs_from_the_bulks_angstrom": 3.9, "k_mesh": [6, 2, 1], "largest_force_eV_per_angstrom": 0.111, "relaxation_settled": true, "thickest_mixed_layer_angstrom": 1.5, "contact_atoms": 83, "contact_atoms_over_3.6_angstrom_from_the_semiconductors": 49, "structure_from_the_learned_potential": {"lattice_angstrom": [[0.0, 5.44, 0.0], [-19.232, 0.0, 0.0], [-9.382, -1.285, 35.677]], "species": ["Ga", "Ga", "Ga", "Ga", "Ga", "Ga", "Ga", "Ga", "Ga", "Ga", "Ga", "Ga", "Ni", "Ni", "Ni", "Sc", "Sc", "Sc", "Sc", "Sc", "Sc", "Ni", "Ni", "Ni", "Si", "Si", "Si", "Si", "Si", "Sc", "Si", "Si", "Si", "Si", "Si", "Si", "Si", "Si", "Si", "Si", "Si", "Si", "Si", "Si", "Si", "Si", "Si", "Si", "Si", "Si", "Si", "Si", "Si", "Si", "Si", "Si", "Si", "Si", "Si", "Si", "Si", "Si", "Si", "Si", "Si", "Si", "Si", "Si", "Si", "Si", "Si", "Si", "Si", "Si", "Si", "Si", "Si", "Si", "Si", "Si", "Si", "Si", "Si", "Si", "Si", "Si", "Si", "Si", "Si", "Si", "Si", "Si", "Si", "Si", "Si", "Si", "Si", "Si", "Si", "Si", "Si", "Si", "Si", "Si", "Si", "Si", "Si", "Si", "Si", "Si", "Si", "Si", "Si", "Si", "Si", "Si", "Si", "Si", "Si", "Si", "Si", "Si", "Si", "Si", "Si", "Si", "Si", "Si", "Si", "Si", "Si", "Si", "Si", "Si", "Si", "Si", "Si", "Si", "Si", "Si", "Sc", "Si", "Si", "Si", "Si", "Si", "Si", "Si", "Si", "Sc", "Sc", "Sc", "Sc", "Sc", "Sc", "Ni", "Ni", "Ni", "Ga", "Ga", "Ga", "Ga", "Ga", "Ga", "Ga", "Ga", "Ga", "Ga", "Ga", "Ga", "Ni", "Ni", "Ni", "Sc", "Sc", "Sc", "Sc", "Sc", "Sc", "Ni", "Ni", "Ni", "Ga", "Ga", "Ga", "Ga", "Ga", "Ga", "Ga", "Ga", "Ga", "Ga", "Ga", "Ga", "Ni", "Ni", "Ni", "Sc", "Sc", "Sc", "Sc", "Sc", "Sc", "Ni", "Ni", "Ni"], "cartesian_positions_angstrom": [[-8.701, 1.706, -14.682], [-15.045, 1.652, -14.668], [-11.252, 1.705, -14.639], [-4.803, 1.622, -14.632], [-17.606, 1.66, -14.656], [-2.242, 1.627, -14.637], [-8.055, 4.545, -13.725], [-18.234, 4.397, -13.717], [-11.883, 4.717, -13.61], [-14.417, 4.705, -13.589], [-1.588, 4.387, -13.636], [-5.476, 4.387, -13.5], [-10.018, 3.185, -13.073], [-16.19, 3.093, -13.074], [-3.543, 3.011, -12.995], [-6.747, 1.804, -12.665], [-13.142, 2.134, -12.59], [-0.348, 1.602, -12.536], [-3.5, 0.46, -12.111], [-16.529, 0.458, -12.072], [-9.815, 0.551, -12.036], [-0.199, 4.337, -11.621], [-6.972, 4.658, -11.575], [-13.24, 5.109, -11.383], [-17.579, 3.084, -11.287], [-11.321, 3.642, -11.248], [-2.21, 3.324, -11.221], [-8.704, 3.213, -11.188], [-15.03, 3.516, -11.165], [-4.989, 3.351, -10.48], [-5.799, 0.767, -10.24], [-13.609, 1.524, -9.901], [-0.019, 0.048, -9.742], [-11.565, 0.032, -9.706], [-1.898, 1.547, -9.614], [-7.919, 5.214, -9.629], [-15.32, 5.375, -9.598], [-17.343, 1.424, -9.566], [-9.552, 1.51, -9.544], [-3.639, 5.417, -9.459], [-5.782, 2.596, -7.864], [-13.431, 2.704, -7.804], [0.01, 4.166, -7.744], [-11.536, 4.115, -7.739], [-17.302, 2.767, -7.66], [-15.353, 4.071, -7.659], [-1.882, 2.775, -7.625], [-7.68, 4.005, -7.647], [-9.64, 2.727, -7.58], [-3.866, 4.021, -7.608], [-13.449, 1.384, -5.814], [-9.633, 1.316, -5.728], [-5.769, 1.379, -5.823], [-1.903, 1.353, -5.761], [-17.302, 1.37, -5.762], [-11.564, -0.016, -5.775], [-7.679, -0.007, -5.774], [-3.859, 0.021, -5.748], [0.018, 0.006, -5.769], [-15.368, 0.02, -5.762], [-11.539, 4.08, -3.846], [-7.693, 4.08, -3.846], [-3.846, 4.08, -3.846], [0.0, 4.08, -3.846], [-15.386, 4.08, -3.846], [-9.616, 2.72, -3.846], [-5.77, 2.72, -3.846], [-1.923, 2.72, -3.846], [-17.309, 2.72, -3.846], [-13.462, 2.72, -3.846], [-9.616, 1.36, -1.923], [-5.77, 1.36, -1.923], [-1.923, 1.36, -1.923], [-17.309, 1.36, -1.923], [-13.462, 1.36, -1.923], [-7.693, 0.0, -1.923], [-3.846, 0.0, -1.923], [-19.232, 0.0, -1.923], [-15.386, 0.0, -1.923], [-11.539, 0.0, -1.923], [-7.693, 4.08, 0.0], [-3.846, 4.08, 0.0], [0.0, 4.08, 0.0], [-15.386, 4.08, 0.0], [-11.539, 4.08, 0.0], [-5.77, 2.72, 0.0], [-1.923, 2.72, 0.0], [-17.309, 2.72, 0.0], [-13.462, 2.72, 0.0], [-9.616, 2.72, 0.0], [-5.77, 1.36, 1.923], [-1.923, 1.36, 1.923], [-17.309, 1.36, 1.923], [-13.462, 1.36, 1.923], [-9.616, 1.36, 1.923], [-3.846, 0.0, 1.923], [-19.232, 0.0, 1.923], [-15.386, 0.0, 1.923], [-11.539, 0.0, 1.923], [-7.693, 0.0, 1.923], [-3.846, 4.08, 3.846], [0.0, 4.08, 3.846], [-15.386, 4.08, 3.846], [-11.539, 4.08, 3.846], [-7.693, 4.08, 3.846], [-1.923, 2.72, 3.846], [-17.309, 2.72, 3.846], [-13.462, 2.72, 3.846], [-9.616, 2.72, 3.846], [-5.77, 2.72, 3.846], [-1.923, 1.34, 5.776], [-17.328, 1.34, 5.77], [-13.458, 1.373, 5.78], [-9.618, 1.344, 5.738], [-5.77, 1.368, 5.768], [-0.007, -0.038, 5.832], [-15.39, 0.007, 5.774], [-11.544, 0.013, 5.75], [-7.684, 0.016, 5.748], [-3.86, 0.001, 5.754], [-9.61, 2.75, 7.6], [-7.703, 4.076, 7.638], [-3.879, 4.056, 7.652], [-13.406, 2.752, 7.703], [-1.966, 2.706, 7.692], [-15.374, 4.051, 7.679], [-17.318, 2.678, 7.711], [-11.493, 4.132, 7.684], [-5.816, 2.694, 7.718], [-0.047, 4.062, 7.818], [-3.923, 5.408, 9.554], [-15.228, 0.017, 9.565], [-13.318, 1.366, 9.602], [-9.461, 1.57, 9.595], [-5.905, 1.222, 9.603], [-17.353, 1.234, 9.631], [-7.854, 5.298, 9.633], [-11.352, 0.058, 9.617], [-2.016, 1.457, 9.677], [-0.185, -0.006, 9.853], [-17.341, 3.862, 10.258], [-8.496, 3.492, 11.176], [-1.897, 3.244, 11.351], [-11.055, 3.929, 11.367], [-4.368, 3.966, 11.375], [-14.981, 4.019, 11.468], [-13.042, 2.615, 11.569], [-6.23, 2.485, 11.549], [-18.859, 1.99, 11.662], [-3.544, 1.066, 12.139], [-16.095, 1.207, 12.181], [-9.82, 1.026, 12.209], [-0.071, 4.839, 12.64], [-6.591, 5.142, 12.669], [-12.953, 5.345, 12.803], [-9.618, 3.829, 13.104], [-3.138, 3.802, 13.227], [-16.226, 3.97, 13.274], [-7.811, 2.348, 13.798], [-1.346, 2.282, 13.804], [-11.598, 2.501, 13.859], [-14.272, 2.528, 13.89], [-5.163, 2.432, 13.91], [-17.974, 2.432, 13.946], [-2.0, 5.336, 14.755], [-8.431, 5.305, 14.776], [-4.576, 5.257, 14.768], [-10.974, 5.297, 14.812], [-17.455, 5.351, 14.828], [-14.882, 5.338, 14.855], [-6.531, 3.858, 15.248], [-12.92, 3.926, 15.291], [-0.136, 3.858, 15.314], [-9.681, 2.704, 15.916], [-3.237, 2.712, 15.891], [-16.134, 2.72, 15.964], [-12.917, 1.308, 16.37], [-6.49, 1.27, 16.352], [-0.117, 1.308, 16.388], [-9.694, 0.114, 16.864], [-3.302, 0.148, 16.851], [-16.13, 0.126, 16.916], [-11.628, 4.112, 17.411], [-5.209, 4.111, 17.362], [-18.066, 4.148, 17.421], [-14.187, 4.126, 17.422], [-7.764, 4.106, 17.397], [-1.387, 4.145, 17.401], [-8.403, 1.538, 18.424], [-2.041, 1.592, 18.441], [-14.829, 1.553, 18.447], [-10.993, 1.542, 18.425], [-4.574, 1.584, 18.415], [-17.424, 1.558, 18.451], [-12.91, 0.107, 18.97], [-6.474, 0.113, 18.929], [-0.14, 0.144, 18.95], [-9.69, 4.34, 19.465], [-3.296, 4.412, 19.448], [-16.116, 4.365, 19.488], [-12.933, 2.975, 20.009], [-6.448, 2.994, 19.954], [-0.135, 3.022, 19.944], [-9.704, 1.718, 20.483], [-3.312, 1.909, 20.546], [-16.116, 1.788, 20.506]]}, "structure_relaxed_in_r2scan": {"lattice_angstrom": [[0.0, 5.44, 0.0], [-19.232, 0.0, 0.0], [-9.364, -1.299, 35.708]], "species": ["Ga", "Ga", "Ga", "Ga", "Ga", "Ga", "Ga", "Ga", "Ga", "Ga", "Ga", "Ga", "Ni", "Ni", "Ni", "Sc", "Sc", "Sc", "Sc", "Sc", "Sc", "Ni", "Ni", "Ni", "Si", "Si", "Si", "Si", "Si", "Sc", "Si", "Si", "Si", "Si", "Si", "Si", "Si", "Si", "Si", "Si", "Si", "Si", "Si", "Si", "Si", "Si", "Si", "Si", "Si", "Si", "Si", "Si", "Si", "Si", "Si", "Si", "Si", "Si", "Si", "Si", "Si", "Si", "Si", "Si", "Si", "Si", "Si", "Si", "Si", "Si", "Si", "Si", "Si", "Si", "Si", "Si", "Si", "Si", "Si", "Si", "Si", "Si", "Si", "Si", "Si", "Si", "Si", "Si", "Si", "Si", "Si", "Si", "Si", "Si", "Si", "Si", "Si", "Si", "Si", "Si", "Si", "Si", "Si", "Si", "Si", "Si", "Si", "Si", "Si", "Si", "Si", "Si", "Si", "Si", "Si", "Si", "Si", "Si", "Si", "Si", "Si", "Si", "Si", "Si", "Si", "Si", "Si", "Si", "Si", "Si", "Si", "Si", "Si", "Si", "Si", "Si", "Si", "Si", "Si", "Si", "Sc", "Si", "Si", "Si", "Si", "Si", "Si", "Si", "Si", "Sc", "Sc", "Sc", "Sc", "Sc", "Sc", "Ni", "Ni", "Ni", "Ga", "Ga", "Ga", "Ga", "Ga", "Ga", "Ga", "Ga", "Ga", "Ga", "Ga", "Ga", "Ni", "Ni", "Ni", "Sc", "Sc", "Sc", "Sc", "Sc", "Sc", "Ni", "Ni", "Ni", "Ga", "Ga", "Ga", "Ga", "Ga", "Ga", "Ga", "Ga", "Ga", "Ga", "Ga", "Ga", "Ni", "Ni", "Ni", "Sc", "Sc", "Sc", "Sc", "Sc", "Sc", "Ni", "Ni", "Ni"], "cartesian_positions_angstrom": [[-8.741, 1.701, -14.701], [-15.06, 1.653, -14.698], [-11.281, 1.692, -14.652], [-4.826, 1.608, -14.651], [-17.615, 1.666, -14.679], [-2.26, 1.62, -14.649], [-8.096, 4.544, -13.744], [-18.244, 4.408, -13.735], [-11.903, 4.72, -13.604], [-14.423, 4.718, -13.605], [-1.588, 4.368, -13.643], [-5.497, 4.348, -13.52], [-10.058, 3.169, -13.063], [-16.198, 3.107, -13.117], [-3.563, 2.996, -13.008], [-6.768, 1.766, -12.673], [-13.189, 2.15, -12.593], [-0.368, 1.587, -12.542], [-3.528, 0.426, -12.125], [-16.538, 0.453, -12.057], [-9.817, 0.503, -12.006], [-0.21, 4.323, -11.616], [-6.986, 4.58, -11.607], [-13.31, 5.12, -11.343], [-17.575, 3.065, -11.315], [-11.362, 3.638, -11.228], [-2.232, 3.323, -11.231], [-8.75, 3.198, -11.178], [-15.081, 3.536, -11.175], [-4.984, 3.277, -10.439], [-5.805, 0.661, -10.327], [-13.533, 1.538, -9.892], [0.013, 0.046, -9.745], [-11.558, 0.029, -9.695], [-1.882, 1.536, -9.628], [-7.919, 5.192, -9.644], [-15.268, 5.402, -9.599], [-17.322, 1.42, -9.559], [-9.54, 1.503, -9.53], [-3.67, 5.441, -9.449], [-5.766, 2.634, -7.828], [-13.42, 2.704, -7.796], [0.018, 4.16, -7.751], [-11.514, 4.111, -7.74], [-17.287, 2.766, -7.658], [-15.342, 4.077, -7.672], [-1.886, 2.777, -7.636], [-7.674, 4.018, -7.638], [-9.62, 2.723, -7.561], [-3.856, 4.047, -7.589], [-13.446, 1.385, -5.812], [-9.634, 1.311, -5.717], [-5.77, 1.388, -5.815], [-1.896, 1.358, -5.763], [-17.297, 1.368, -5.763], [-11.562, -0.02, -5.775], [-7.679, 0.001, -5.768], [-3.852, 0.039, -5.737], [0.021, 0.001, -5.774], [-15.361, 0.017, -5.766], [-11.539, 4.08, -3.846], [-7.693, 4.08, -3.846], [-3.846, 4.08, -3.846], [0.0, 4.08, -3.846], [-15.386, 4.08, -3.846], [-9.616, 2.72, -3.846], [-5.77, 2.72, -3.846], [-1.923, 2.72, -3.846], [-17.309, 2.72, -3.846], [-13.462, 2.72, -3.846], [-9.616, 1.36, -1.923], [-5.77, 1.36, -1.923], [-1.923, 1.36, -1.923], [-17.309, 1.36, -1.923], [-13.462, 1.36, -1.923], [-7.693, 0.0, -1.923], [-3.846, 0.0, -1.923], [-19.232, 0.0, -1.923], [-15.386, 0.0, -1.923], [-11.539, 0.0, -1.923], [-7.693, 4.08, 0.0], [-3.846, 4.08, 0.0], [0.0, 4.08, 0.0], [-15.386, 4.08, 0.0], [-11.539, 4.08, 0.0], [-5.77, 2.72, 0.0], [-1.923, 2.72, 0.0], [-17.309, 2.72, 0.0], [-13.462, 2.72, 0.0], [-9.616, 2.72, 0.0], [-5.77, 1.36, 1.923], [-1.923, 1.36, 1.923], [-17.309, 1.36, 1.923], [-13.462, 1.36, 1.923], [-9.616, 1.36, 1.923], [-3.846, 0.0, 1.923], [-19.232, 0.0, 1.923], [-15.386, 0.0, 1.923], [-11.539, 0.0, 1.923], [-7.693, 0.0, 1.923], [-3.846, 4.08, 3.846], [0.0, 4.08, 3.846], [-15.386, 4.08, 3.846], [-11.539, 4.08, 3.846], [-7.693, 4.08, 3.846], [-1.923, 2.72, 3.846], [-17.309, 2.72, 3.846], [-13.462, 2.72, 3.846], [-9.616, 2.72, 3.846], [-5.77, 2.72, 3.846], [-1.913, 1.349, 5.776], [-17.318, 1.338, 5.76], [-13.445, 1.382, 5.788], [-9.612, 1.349, 5.744], [-5.763, 1.378, 5.772], [0.001, -0.039, 5.83], [-15.376, 0.01, 5.774], [-11.537, 0.013, 5.755], [-7.674, 0.019, 5.754], [-3.849, 0.012, 5.746], [-9.596, 2.758, 7.611], [-7.689, 4.093, 7.656], [-3.857, 4.07, 7.634], [-13.392, 2.769, 7.713], [-1.939, 2.725, 7.688], [-15.361, 4.052, 7.669], [-17.314, 2.678, 7.684], [-11.47, 4.157, 7.707], [-5.793, 2.711, 7.719], [-0.033, 4.1, 7.823], [-3.898, 5.41, 9.538], [-15.226, 0.026, 9.541], [-13.321, 1.377, 9.616], [-9.406, 1.584, 9.603], [-5.884, 1.228, 9.589], [-17.325, 1.253, 9.619], [-7.815, 5.292, 9.68], [-11.355, 0.067, 9.667], [-2.006, 1.491, 9.673], [-0.161, 0.069, 9.886], [-17.328, 3.892, 10.172], [-8.524, 3.404, 11.196], [-1.938, 3.268, 11.363], [-11.079, 3.887, 11.371], [-4.386, 3.958, 11.351], [-14.994, 4.049, 11.479], [-13.054, 2.599, 11.612], [-6.22, 2.444, 11.565], [-18.831, 2.054, 11.663], [-3.581, 1.074, 12.081], [-16.027, 1.236, 12.114], [-9.854, 0.949, 12.202], [-0.046, 4.858, 12.6], [-6.64, 5.098, 12.63], [-12.944, 5.326, 12.789], [-9.646, 3.804, 13.126], [-3.192, 3.798, 13.246], [-16.247, 3.955, 13.283], [-7.85, 2.295, 13.76], [-1.359, 2.301, 13.769], [-11.59, 2.431, 13.863], [-14.295, 2.5, 13.904], [-5.186, 2.411, 13.887], [-17.982, 2.413, 13.945], [-2.014, 5.345, 14.724], [-8.462, 5.266, 14.792], [-4.594, 5.254, 14.773], [-10.983, 5.269, 14.852], [-17.457, 5.353, 14.836], [-14.891, 5.329, 14.868], [-6.56, 3.835, 15.23], [-12.927, 3.906, 15.292], [-0.148, 3.877, 15.295], [-9.693, 2.66, 15.929], [-3.251, 2.695, 15.859], [-16.15, 2.696, 15.974], [-12.922, 1.31, 16.378], [-6.515, 1.273, 16.33], [-0.137, 1.318, 16.369], [-9.696, 0.084, 16.899], [-3.298, 0.139, 16.846], [-16.129, 0.097, 16.941], [-11.638, 4.103, 17.419], [-5.215, 4.118, 17.347], [-18.082, 4.154, 17.416], [-14.188, 4.118, 17.433], [-7.764, 4.09, 17.393], [-1.396, 4.145, 17.391], [-8.403, 1.524, 18.436], [-2.05, 1.594, 18.441], [-14.838, 1.536, 18.469], [-10.995, 1.521, 18.442], [-4.579, 1.577, 18.405], [-17.44, 1.55, 18.448], [-12.91, 0.096, 18.991], [-6.473, 0.11, 18.924], [-0.155, 0.146, 18.949], [-9.682, 4.326, 19.479], [-3.302, 4.387, 19.463], [-16.137, 4.344, 19.509], [-12.933, 2.962, 20.035], [-6.435, 2.995, 19.968], [-0.155, 3.017, 19.968], [-9.701, 1.691, 20.505], [-3.316, 1.885, 20.552], [-16.136, 1.748, 20.528]]}}], "notes_on_the_results": {"notes": ["the chemical potentials given are in the middle of the range that the two crystals allow; the search could add or remove atoms at those, as if from a reservoir, and the interface energy includes what that gained; had the two crystals been their only source, with pure elements left over, the same cells would give about 1.5 J/m², or less if those elements reacted in turn"]}, "run_times": ["structure search with the learned potential PET-MAD (206 atoms): 845 s on 16 vCPUs (AMD EPYC).", "r²SCAN relaxation in our DFT code (206 atoms): 318 s on 16 vCPUs (AMD EPYC).", "r²SCAN single point in our DFT code (206 atoms): 369 s on 60 vCPUs (AMD EPYC)."]}